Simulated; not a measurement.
{"formula": "SmMg2H7", "space_group": "P4_12_12", "property": "elastic stiffness", "method": {"name": "r²SCAN, from the stresses under strains of about 1% with the atoms relaxed, at 0 K", "program": "our DFT code", "known_error": "In our tests of r²SCAN on semiconductors and insulators without moments, the bulk modulus was typically 6% from the measured one (167 crystals), and the shear modulus 4%, mostly too high (57)."}, "notes": ["The constants are the independent ones, in Voigt's notation, with x along a and y in the plane of a and b.", "The first three moduli are a polycrystal's, as Hill's means of Reuss's and Voigt's bounds, and they give the sound speeds and the Debye temperature. The hydrostatic bulk modulus is a single crystal's, in the limit of zero pressure. The minimum conductivity is Cahill's estimate of what vibrations alone would carry in the same solid fully disordered, at high temperature, and isn't the crystal's.", "An elastically stable crystal can still have unstable vibrations.", "With 4f held in the core, any softening from those electrons' order or their response to a strain is left out. In our tests on 19 such crystals of trivalent lanthanides, eight of them elements, the bulk modulus was typically 4% from the measured one.", "The remaining notes are on the crystal's structure and ground state.", "Sm is calculated as trivalent, with its 4f electrons held in the core, so their moment and levels are left out. Its PAW file is pslibrary's, regenerated with an added f projector that was set by agreement with VASP.", "Sm's empty 4f level may really lie below the conduction band, and narrow the gap.", "The gap in r²SCAN is usually too narrow, unless a real 4f level lies inside it."], "values": {"bulk_modulus_GPa": 70.2, "shear_modulus_GPa": 48.0, "young_modulus_GPa": 117, "poisson_ratio": 0.22, "elastically_stable": true, "elastic_constants_GPa": {"C11": 125, "C12": 52.3, "C13": 37.4, "C33": 128, "C44": 47.2, "C66": 66.7}, "density_g_per_cm3": 3.81, "hydrostatic_bulk_modulus_GPa": 70.1, "bulk_modulus_bounds_GPa": [70.1, 70.2], "shear_modulus_bounds_GPa": [47.1, 48.9], "universal_anisotropy_index": 0.19, "bulk_over_shear_modulus": 1.46, "young_moduli_along_x_y_z_GPa": [98.8, 98.8, 112], "linear_compressibilities_along_x_y_z_per_TPa": [4.56, 4.56, 5.14], "longitudinal_sound_speed_km_per_s": 5.93, "transverse_sound_speed_km_per_s": 3.55, "mean_sound_speed_km_per_s": 3.93, "debye_temperature_K": 563, "minimum_lattice_thermal_conductivity_W_per_m_K": 1.7}, "structure": {"cell": {"a": 6.198, "c": 9.351}, "sites": [["Sm", "4a", 0.2275, 0.2275, 0], ["Mg", "8b", 0.0302, 0.738, 0.9006], ["H", "4a", 0.7462, 0.7462, 0], ["H", "8b", 0.0261, 0.9615, 0.3777], ["H", "8b", 0.065, 0.4233, 0.824], ["H", "8b", 0.1586, 0.6909, 0.5041]], "relaxed_in": "r²SCAN", "starting_structure": "a calculated one from the Materials Project"}, "ground_state": {"method": "r²SCAN", "program": "our DFT code", "energy_above_hull_meV_per_atom": 33, "magnetic_order_without_4f_moments": "none"}, "run_times": {"this_property": ["Our DFT code, r²SCAN relaxation in a fixed cell for the elastic constants, 5 runs (40 atoms, 75 k-points): from 13 s (1 step) to 72 s (6 steps) on 16 vCPUs (AMD EPYC), summing to 3.7 min."]}}